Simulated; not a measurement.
{"formula": "Cs2Zn3AcF12", "space_group": "R-3m", "property": "magnetocrystalline anisotropy and orbital moments", "method": {"name": "r²SCAN with spin–orbit coupling, by second variation with a local stand-in for r²SCAN's exchange–correlation kernel in the spins' response", "program": "dft", "known_error": "On 20 ferromagnetic metals in our tests, given their measured structures and orders, it had the measured easy direction for 15 and the anisotropy constant within a factor of two for 10, but another order can reverse its sign."}, "notes": ["These values belong to the calculated collinear order, which may well not be the real one, and another order would have others.", "The finest k-mesh has 1,000 points, with 162 empty bands and a smearing of 0.1 eV.", "An element's sites are numbered as they come in the structure.", "The remaining notes are on the crystal's structure and ground state.", "Without a U, r²SCAN can turn an insulating oxide or halide with moments into a metal.", "r²SCAN can give a metal moments that are too large, or that the real one lacks, and can choose the wrong order."], "caution": "The crystal's structure or ground state is in some doubt; see the notes after the results.", "values": {"anisotropy_constant_MJ_per_m3": null}, "structure": {"cell": {"a": 7.636, "c": 17.356}, "sites": [["Cs", "6c", 0, 0, 0.3931], ["Zn", "9d", 0.5, 0, 0.5], ["Ac", "3a", 0, 0, 0], ["F", "18h", 0.1217, 0.8783, 0.1491], ["F", "18h", 0.1579, 0.8421, 0.7207]], "relaxed_in": "r²SCAN", "starting_structure": "a calculated one from the Alexandria database"}, "ground_state": {"method": "r²SCAN", "program": "dft", "energy_above_hull_meV_per_atom": 41, "magnetic_order": "ferromagnetic", "kind_of_order_is_decided_in_this_method": false}, "notes_on_the_results": {"notes": ["None of the figures below is given as a value, since it is an oxide or a halide that comes out as a metal, which is often false and then spoils the anisotropy.", "Spin–orbit coupling is added to the collinear state by second variation. In r²SCAN the spin moments within atomic spheres are Zn 0.12, F1 0.07, F2 0.04 μB.", "The easy axis comes out as c. Spins at right angles to it, along a, cost 0.028 meV per magnetic atom more, so K = 0.046 MJ/m³, to within about 0.066 from the k-points and their smearing.", "Orbital moments within atomic spheres, in second variation, with the spins along c and then along a, and positive where parallel to the atom's spin: Zn 0.011 and 0.013 μB.", "The remaining notes are on the crystal's structure and ground state.", "The magnetic order is undecided, since a rougher run with opposed spins, which are slight within the atomic spheres, ended near or below parallel spins and wasn't followed up.", "The ground state's Fermi level lies about 0.3 eV below a gap of about 5.8 eV, with 1 hole between them for every 18 atoms."]}, "run_times": {"this_property": ["r²SCAN single point with force-theorem magnetic anisotropy, 2 runs (18 atoms, 5×5×5 k-mesh, spin-polarised): 52 s and 3.7 min (10×10×10 k-mesh for the non-self-consistent bands) on 16 vCPUs (Intel Xeon).", "pymatgen, Ewald sums of magnetic dipoles: 1 s on 4 vCPUs (AMD EPYC).", "Together these used 73 vCPU-minutes."]}}